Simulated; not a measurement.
{"formula": "C26H34Cl2N6O4", "space_group": "P-1", "property": "Bader charges", "method": {"name": "r²SCAN+rVV10, with Bader's analysis of the density", "program": "our DFT code", "known_error": "In our tests on over 100 crystals, our DFT code's and VASP's mean charges of an element differed by 0.01 e in the median, and by about 0.3 e at most, in perchlorates, where our DFT code's match a calculation with all the electrons."}, "notes": ["Sites are numbered by element in the order of the structure's list, and are given only where an element's atoms differ by 0.05 e or more.", "A Bader charge is not an oxidation state: in a salt it's usually smaller, and in an alloy it also counts how the atoms share the space.", "Our own script averages the atoms' charges, and gives any maximum of the density on a bond between two like atoms of a non-metal or metalloid to those atoms.", "The remaining notes are on the crystal's structure and ground state.", "In a crystal of molecules, the gap in r²SCAN+rVV10 was typically 35 to 45% narrower than by G₀W₀ in our tests."], "values": {"mean_charges_e": {"C": 0.18, "H": 0.28, "O": -1.25, "N": -1.26, "Cl": -0.77}, "charges_of_unlike_sites_e": {"C1": -0.04, "C2": -0.03, "C3": -0.02, "C4": -0.01, "C5": -0.01, "C6": -0.03, "C7": -0.02, "C8": 0.54, "C9": 0.55, "C10": -0.04, "C11": 0.59, "C12": 0.59, "C13": 0.31, "H1": 0.08, "H2": 0.06, "H3": 0.08, "H4": 0.6, "H5": 0.08, "H6": 0.64, "H7": 0.08, "H8": 0.09, "H9": 0.6, "H10": 0.52, "H11": 0.47, "H12": 0.07, "H13": 0.07, "H14": 0.07, "H15": 0.06, "H16": 0.6, "H17": 0.53, "N1": -1.32, "N2": -1.29, "N3": -1.18}, "mean_basin_volumes_Å3": {"C": 10.0, "H": 4.6, "O": 19.6, "N": 14.2, "Cl": 35.1}}, "structure": {"cell": {"a": 7.461, "b": 9.657, "c": 10.201, "alpha": 69.79, "beta": 71.89, "gamma": 82.55}, "sites": [["C", "2i", 0.0236, 0.0336, 0.2283], ["C", "2i", 0.0308, 0.8839, 0.2679], ["C", "2i", 0.1261, 0.2764, 0.0435], ["C", "2i", 0.133, 0.1213, 0.0887], ["C", "2i", 0.1452, 0.8107, 0.1697], ["C", "2i", 0.1516, 0.6564, 0.2057], ["C", "2i", 0.2384, 0.3545, 0.9091], ["C", "2i", 0.2535, 0.0524, 0.9903], ["C", "2i", 0.2563, 0.8937, 0.0298], ["C", "2i", 0.2613, 0.593, 0.1046], ["C", "2i", 0.3589, 0.2763, 0.8219], ["C", "2i", 0.3638, 0.6853, 0.9685], ["C", "2i", 0.4544, 0.0047, 0.5758], ["H", "2i", 0.0509, 0.1834, 0.6258], ["H", "2i", 0.0644, 0.9095, 0.6984], ["H", "2i", 0.0317, 0.3315, 0.1161], ["H", "2i", 0.075, 0.2665, 0.3608], ["H", "2i", 0.0681, 0.5893, 0.3117], ["H", "2i", 0.2555, 0.3047, 0.3839], ["H", "2i", 0.2356, 0.474, 0.8684], ["H", "2i", 0.2679, 0.4744, 0.1294], ["H", "2i", 0.2977, 0.4751, 0.5019], ["H", "2i", 0.3163, 0.0692, 0.3425], ["H", "2i", 0.3227, 0.8834, 0.4283], ["H", "2i", 0.3544, 0.0979, 0.5738], ["H", "2i", 0.381, 0.9038, 0.6492], ["H", "2i", 0.4531, 0.335, 0.7168], ["H", "2i", 0.4506, 0.6384, 0.8859], ["H", "2i", 0.4776, 0.3822, 0.4509], ["H", "2i", 0.4756, 0.9549, 0.2615], ["O", "2i", 0.2103, 0.2454, 0.3397], ["O", "2i", 0.3402, 0.3864, 0.4746], ["N", "2i", 0.3661, 0.1307, 0.86], ["N", "2i", 0.3636, 0.8307, 0.9313], ["N", "2i", 0.402, 0.9749, 0.3603], ["Cl", "2i", 0.2231, 0.6658, 0.5845]], "relaxed_in": "r²SCAN+rVV10", "starting_structure": "a measured one from the Crystallography Open Database"}, "ground_state": {"method": "r²SCAN+rVV10", "program": "our DFT code", "energy_above_hull_meV_per_atom": 140, "magnetic_order": "none"}, "notes_on_the_results": {"notes": ["The remaining notes are on the crystal's structure and ground state.", "Its volume ends 8% smaller than in the measured structure from which it began. The calculation leaves out thermal and zero-point expansion."]}, "run_times": {"this_property": ["Our DFT code, r²SCAN+rVV10 single point with Bader charges (72 atoms, 72 k-points): 27 s on 16 vCPUs (AMD EPYC)."]}}